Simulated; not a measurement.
{"formula": "Fe3C", "space_group": "P6_322", "property": "optical response and colour of a metal", "method": {"name": "r²SCAN", "program": "dft", "known_error": "In our tests on 21 metals, its reflectance near 633 nm missed the measured one by 4 percentage points in the median, but by 19 to 28 in copper, TiN and AuAl₂, and in an earlier test by 38 in VN."}, "notes": ["The spectrum is that of independent particles, without local fields or spin–orbit coupling. The free electrons' damping isn't calculated, but taken as 0.1 eV. The transitions between bands are smeared by 0.1 eV, and their lifetimes, which would smooth peaks and dips, are left out.", "A reflectance is a flat surface's at normal incidence, and the colour is that of its mirror reflection in daylight. They and ε are means over polarisations. The film is free-standing and has that mean ε, and the sunlight is AM1.5G. The sphere is far smaller than the wavelength, and a value for a range is a mean over photon energy.", "These are the figures of the magnetic order that is given, and can change much with that order. The plasma energy and colour can be far off if the moments are false.", "The lowest plasmon is taken as the first energy at which ε₁ rises through zero with an ε₂ under 2, or under 5 if that zero is sharp. The strongest peak of energy loss can lie far higher. Over 8 eV ε₁ often grazes zero, so the plasmon can be many eV wide, and another zero could have counted. Its energy hasn't been tested against measurement.", "The remaining notes are on the crystal's structure and ground state.", "r²SCAN puts the magnetic metals Cr, Fe and Co too low in energy beside many of their compounds, so one that has been made can seem unstable, most of all where that element is among its competing phases.", "r²SCAN can give a metal moments that are too large, or that the real one lacks, and can choose the wrong order."], "structure": {"cell": {"a": 4.664, "c": 4.32}, "sites": [["Fe", "6g", 0.3165, 0, 0], ["C", "2c", "1/3", "2/3", 0.25]], "relaxed_in": "r²SCAN", "starting_structure": "a calculated one from the Materials Project"}, "values": {"unscreened_plasma_energy_of_free_electrons_eV": 3.73, "least_unscreened_plasma_energy_over_polarisations_eV": 3.44, "polarisation_of_plasmon_and_onset": "along c", "lowest_plasmon_eV": 10.67, "interband_onset_eV": null, "reflectance_percent": {"450 nm": 53, "550 nm": 53, "633 nm": 54, "650 nm": 53}, "permittivity_at_633_nm": {"ε1": 3.0, "ε2": 23}, "interband_ε2": {"0.5 eV": 58, "0.75 eV": 42, "1 eV": 35, "1.25 eV": 29, "1.5 eV": 26, "2 eV": 22, "3 eV": 14, "5 eV": 8.9}, "colour_CIELAB": {"L*": 78, "a*": 0, "b*": 0, "C*": 0}, "sunlight_absorbed_by_an_opaque_piece_percent": 43, "daylight_through_a_10_nm_film_percent": 21, "width_of_hyperbolic_range_eV": 0.0, "absorption_of_a_small_sphere_in_water_um2_per_um3": {"400 to 700 nm": 14, "700 to 1350 nm": 5.2}, "mean_interband_ε2_from_800_to_2500_nm": 37}, "ground_state": {"method": "r²SCAN", "program": "dft", "energy_above_hull_meV_per_atom": 149, "magnetic_order": "ferromagnetic"}, "notes_on_the_results": {"notes": ["The free electrons' plasma energy is 3.73 eV (3.4 across c and 4.2 along c). The plasmon is given for light polarised along c, where the crystal conducts best. That polarisation's ε₁ first rises through zero at 2.06 eV, but with an ε₂ of 17 that is too damped to count as a plasmon. The lowest zero that is sharp, or has little loss, is the plasmon at 10.67 eV.", "Up to 8 eV, the mean ε₂ of the transitions between bands has a local peak of 8.5 at 6.0 eV. For light polarised along c, the ε₂ of the transitions between bands is already over 1 at 0.3 eV, the lowest energy that is looked at, so no onset is given. A clear window, in which it stays under 1 just above the plasmon, is looked for only where the plasmon lies under 5 eV.", "At 633 nm, by axis, ε is 4.8 + 25i across c and −0.52 + 19i along c.", "The absorption of a small sphere of it in water has no strong, clear peak between 0.5 and 5 eV, but rises to 57 μm² per μm³ by 5 eV. The sphere's plasmon needs ε₁ near −3.5 and a small ε₂.", "From 1.04 eV to 2.05 eV, ε₁ is negative for one polarisation and positive for another, and that is the widest of several such stretches. But to count as hyperbolic it has to be larger in size than ε₂ in both, and no such range is 0.05 eV wide. Within that stretch it comes nearest at 1.67 eV, where ε is 3.0 + 22i across c and −2.8 + 20i along c."]}, "run_times": {"this_property": ["r²SCAN single point with independent-particle optics (8 atoms, 1,296 k-points, 58 empty bands, spin-polarised): 15 min on 4 vCPUs (AMD EPYC)."]}}